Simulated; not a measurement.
{"fragment": "Mo(CH2CHCH2)(CO)2", "formula": "MoC5H5O2", "face": "Mo(321)", "about": "Part of a network of reactions for the thermal atomic layer deposition of Mo on itself. The slab was cut from the crystal at rev-vdW-DF2's lattice (a = 3.149 Å), and is 8.2 Å thick, with its lowest 45% of atoms held. It has narrow (110) terraces, between close-packed steps. In rev-vdW-DF2's tests of this slab with Cl, CO and an adatom, a finer k-mesh than the energies' moved an energy of adsorption by up to 0.02 eV (0.9%), a wider cell (where the site was the same) by 0.010 eV (0.5%), and more held layers by 0.007 eV (0.4%), where the percentages are of those energies' mean size.", "method": "Plane-wave PAW DFT. rev-vdW-DF2 made the structures and vibrations, from starts that learned potentials proposed, and r²SCAN+rVV10, optB88-vdW and RPBE are single points on those structures. optB88-vdW is close kin to rev-vdW-DF2, so their agreement shows little, and RPBE has no dispersion, so it binds large fragments too weakly. A star marks what is adsorbed. Each fragment is alone in its cell on a clean face, where a film that grows is crowded and rough. Energies are electronic, with no zero-point energy unless they say so. The slab is Mo66, with its lowest 30 atoms held, in a cell of 1.11 nm² by 25 Å, with a dipole correction. Its k-mesh is 2×2 shifted for structures and 3×3 for energies, which are extrapolated from a Gaussian smearing of 0.2 eV. Each energy had a search for lower electronic states. rev-vdW-DF2's also tested for a magnet, and the other methods have spin only where it found one. Free molecules and solids were relaxed in rev-vdW-DF2 too, in cells and meshes of their own, and each method has one cutoff for them and the slab. Atoms count as bonded within 1.22 times the sum of their covalent radii plus 0.1 Å, and hollows of different stacking aren't told apart. Wavenumbers are with the slab held still, so by the reduced mass the stretch of a bond to one of its atoms is too low, by up to about half where that atom is much the lighter.", "search": "The learned potential PET-MAD relaxed 112 starts, which were made by docking it at random sites. It then tried 96 changes to the lowest. Another learned potential relaxed 144 more starts. DFT relaxed 6 of the proposed structures. Its state came from none of those searches' starts, but from a second search or a saddle's descent.", "known_errors": ["Against 9 binding energies of H, O and small molecules on Ru, Rh and Ir, derived from measurements, the mean absolute error was 0.33 eV (29% of the mean size) in rev-vdW-DF2, 0.49 (43%) in r²SCAN+rVV10, 0.33 (29%) in optB88-vdW and 0.29 (25%) in RPBE. In rev-vdW-DF2, all of them were too strong. RPBE's error is mostly that of NH₃ and two alkanes, which it binds too weakly or not at all. In rev-vdW-DF2, 7 differences between them of over 0.2 eV (0.61 on average) were 25% off, and 100% had the right sign. So rev-vdW-DF2 missed our pass mark (0.2 eV and 25%, with differences under 50% off and 85% right in sign). Trends between faces are barely tested. No measured case had a halogen, a precursor or a large ligand, or was on Mo or a compound.", "In all 26 whole reactions that were checked against tabulated enthalpies (of metal halides, carbonyls and RuO₄), all four methods put the way from the gaseous precursor to the film too far uphill, by a mean 1.6 to 1.9 eV a molecule (47% to 57% of the mean size). Their spread doesn't show this error, and how it's shared among the steps is unknown.", "A random 75 early fragments were searched again, about three times as hard and from another seed. In rev-vdW-DF2 that found a state over 0.1 eV lower (3% of a mean formation energy) in 6 of them, by at most 0.8 eV. The larger ones among them had had about 50 to 65 starts on PET-MAD, where later ones have 112."], "first_starts_that_became_something_else_on_PET-MAD": {"Mo(CH2CHCH2)(CO)* + CO*": 1, "Mo(CH2CHCH)(CO)2* + H*": 1, "Mo(CH2CCH2)(CO)2* + H*": 1, "MoH(CH2CCH2)(CO)2*": 1, "others": 1}, "formation_energy_eV": {"reaction": "Mo(solid) + 5 CH4(g) + 2 H2O(g) → Mo(CH2CHCH2)(CO)2* + 9.5 H2(g)", "rev-vdW-DF2": 2.27, "r²SCAN+rVV10": 2.53, "optB88-vdW": 2.31, "RPBE": 4.64, "range": "2.37 eV, 81% of their mean size (0.26 eV without RPBE)", "signs": "agree"}, "in_rev-vdW-DF2": {"bonded": "Mo to 6 Mo; C to 1 Mo; C to 2 Mo; C to 4 Mo; O to 2 Mo (×2); C to 3 Mo", "bonds_to_the_slab_Å": {"Mo1–Mo(s)": [2.62, 2.72, 2.86, 2.87, 3.15, 3.15], "C5–Mo(s)": [2.4], "C7–Mo(s)": [2.28, 2.34], "C10–Mo(s)": [2.19, 2.26, 2.34, 2.38], "O11–Mo(s)": [2.14, 2.26], "C12–Mo(s)": [2.16, 2.25, 2.3], "O13–Mo(s)": [2.12, 2.32]}, "own_bonds_Å": {"Mo1–C2": 2.16, "Mo1–C5": 2.42, "C2–C5": 1.46, "C5–C7": 1.5, "Mo1–C10": 2.12, "C10–O11": 1.41, "Mo1–C12": 2.2, "C12–O13": 1.37}, "bader_charge_e": -2.82, "bader_charges_e": {"Mo1": 0.84, "C2": -0.26, "C5": -0.27, "C7": -0.41, "C10": -0.44, "O11": -1.05, "C12": -0.27, "O13": -1.07}, "work_function_eV": {"clean": 4.45, "with_it": 4.3}, "d_band_centre_of_the_bonded_atoms_when_clean_eV": -0.18, "largest_move_of_a_slab_atom_Å": 0.23, "wavenumbers_cm-1": "95 116 140 152 172 208 219 223 268 299 322 340 356 387 406 422 431 442 477 482 537 612 802 840 853 867 963 966 981 1127 1154 1315 1343 1384 2797 2951 2982 2991 3062", "poses_and_their_eV_above_it_on_the_structures_mesh": [["Mo to 6 Mo; C to 1 Mo; C to 2 Mo; C to 4 Mo; O to 2 Mo (×2); C to 3 Mo", 0.0], ["Mo to 6 Mo; C to 1 Mo; C to 2 Mo (×2); H to 1 Mo; C to 3 Mo; O to 2 Mo (×2); C to 4 Mo", 0.23], ["Mo to 6 Mo; C to 2 Mo (×2); C to 1 Mo; C to 3 Mo; O to 2 Mo; O to 1 Mo", 0.39], ["Mo to 6 Mo; C to 2 Mo; H to 1 Mo; C to 4 Mo; O to 2 Mo (×2); C to 3 Mo", 0.51], ["Mo to 6 Mo; C to 2 Mo; H to 1 Mo; C to 4 Mo; O to 2 Mo; C to 3 Mo; O to 1 Mo", 0.58], ["Mo to 6 Mo; C to 1 Mo; C to 4 Mo; O to 2 Mo (×2); C to 3 Mo", 0.68]], "structure_Å": "Mo1 0.00 0.00 0.92; C2 0.68 -0.85 2.79; H3 0.31 -0.24 3.63; H4 1.76 -1.02 2.81; C5 -0.18 -1.95 2.35; H6 -1.15 -2.00 2.85; C7 0.35 -3.30 1.96; H8 1.47 -3.31 2.02; H9 -0.07 -4.10 2.59; C10 -1.72 1.08 0.31; O11 -2.93 1.06 1.04; C12 1.14 1.87 0.92; O13 1.59 3.00 1.58; Mo(s) 1.01 -1.88 -1.39; Mo(s) -1.02 -0.08 -1.60; Mo(s) -0.23 2.36 -0.67; Mo(s) 2.02 0.53 -0.65; Mo(s) -0.87 -2.62 0.15; Mo(s) -2.90 -0.81 0.01; Mo(s) 1.02 -4.57 0.11; Mo(s) -2.98 1.86 -1.55; Mo(s) -4.95 1.14 0.04; Mo(s) 3.05 2.82 0.06; Mo(s) 0.94 4.69 0.13"}, "run_times": ["a search for a fragment's poses with the learned potential PET-MAD (79 atoms): 697 s on 16 vCPUs (Intel Xeon).", "relaxations with a learned potential, and not DFT (79 atoms): 16 s on one shared H100.", "rev-vdW-DF2 relaxation of a slab, 7 runs (66 to 79 atoms): 29 to 513 s each on 16 vCPUs (AMD EPYC, Intel Xeon).", "rev-vdW-DF2 single point on a slab, with a search for lower electronic states, 3 runs (66 to 79 atoms): 16 to 431 s each on 16 vCPUs (AMD EPYC, Intel Xeon).", "r²SCAN+rVV10 single point on a slab, with a search for lower electronic states, 2 runs (66 to 79 atoms): 117 to 143 s each on 16 vCPUs (AMD EPYC).", "optB88-vdW single point on a slab, with a search for lower electronic states, 2 runs (66 to 79 atoms): 36 to 64 s each on 16 vCPUs (AMD EPYC).", "RPBE single point on a slab, with a search for lower electronic states, 2 runs (66 to 79 atoms): 34 to 83 s each on 16 vCPUs (AMD EPYC, Intel Xeon).", "rev-vdW-DF2 force constants of an adsorbate by finite differences in the DFT code, 3 runs (79 atoms): 391 to 1,207 s each on 16 vCPUs (AMD EPYC, Intel Xeon)."]}